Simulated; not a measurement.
{"formula": "Co3Pt2Ga8", "space_group": "Cmmm", "property": "magnetic ground state among collinear orders", "method": {"name": "r²SCAN", "program": "dft", "known_error": "On metals of V to Ni other than oxides and halides in our tests, it told rightly whether a magnet has a net moment or is an antiferromagnet in 82 of 96, made strong magnets' net moments 14% too large on average, and gave moments to 13 of 22 that have no magnetic order. Its competing phases and elements may have used any of our builds. Put on one zero, their energies agreed within 0.13 meV per atom in nine of ten, but about one magnetic run in fifty ended in another state."}, "notes": ["The moments are spins alone, and a site's is that within a sphere whose radius is about 0.4 of its atom's shortest bond.", "A label such as Co1 counts that element's sites, in the structure's order.", "The values with spin–orbit coupling rest on a further run, with no atom moved and the spins started along c. All the others leave it out.", "The polarisation is averaged over about 0.1 eV, and is negative since it favours the spin of the negative moments.", "Moments that are too large can reverse the polarisation's sign, as they do in iron.", "r²SCAN puts the magnetic metals Cr, Fe and Co too low in energy beside many of their compounds, so one that has been made can seem unstable, most of all where that element is among its competing phases.", "In our tests r²SCAN made most magnetic metals' net moments too large, a few by over half. A weak moment can be several times too large, and even a large one may not be real."], "caution": "Some of these results are doubtful; see the notes after them.", "values": {"magnetic_order": "ferrimagnetic", "kind_of_order_is_decided_in_this_method": false, "net_moment_μB_per_formula_unit": 0.03, "magnetisation_T": 0.002, "site_moments_μB": {"Co1": -0.5, "Co2": 0.27}, "spin_polarisation_at_fermi_level_percent": -16, "with_spin_orbit": {"sizes_of_spin_moments_μB": {"Co": {"from": 0.26, "to": 0.46}}, "net_spin_moment_μB_per_formula_unit": 0.06}, "without_it_on_the_same_k_points": {"sizes_of_spin_moments_μB": {"Co": {"from": 0.29, "to": 0.49}}, "net_spin_moment_μB_per_formula_unit": 0.07}, "list_of_orders": [{"order": "the ground state's order (spins opposed in all of the Co1–Co2 pairs at 2.80 Å)", "energy_meV_per_magnetic_atom": 0}, {"order": "no moments", "energy_meV_per_magnetic_atom": 0.9}]}, "structure": {"cell": {"a": 8.04, "b": 11.873, "c": 4.055}, "sites": [["Co", "2a", 0, 0, 0], ["Co", "4h", 0.2406, 0, 0.5], ["Pt", "4i", 0, 0.2462, 0], ["Ga", "4j", 0, 0.1212, 0.5], ["Ga", "4j", 0, 0.3889, 0.5], ["Ga", "8p", 0.238, 0.386, 0]], "relaxed_in": "r²SCAN", "starting_structure": "a calculated one from the Alexandria database"}, "ground_state": {"method": "r²SCAN", "program": "dft", "energy_above_hull_meV_per_atom": 44}, "notes_on_the_results": {"notes": ["Another order lies about as low in the rougher runs, and the net moment is small, so the kind of order isn't decided.", "By their coarse meshes of k-points, the list's energies can be several meV off.", "Spins are opposed in all of the Co1–Co2 pairs at 2.80 Å and in none of the Co2–Co2 pairs at 3.87 Å. DFT often gives a metal weak moments that the real one lacks, so this one's may not be real.", "This is the lowest state found from 14 collinear starts. The list's distances and energies, per Co, are from rougher runs with fewer k-points, on the structure relaxed from parallel spins. Some spins of a parallel start turned over by themselves, so there is no relaxed parallel state to compare with."]}}